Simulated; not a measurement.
{"film": "amorphous In–Ga–Zn oxide (In:Ga:Zn = 1:2:1)", "defect": "one H in an oxygen vacancy", "method": "Plane-wave PAW DFT in VASP 6.6.1, with the potentials In_d, Ga_d_GW, Zn, O and H, at 450 eV, in a periodic amorphous cell of about 72 metal atoms, made self-consistent at the one k-point (¼, ¼, ¼). Each run begins with a rough one in PBEsol, which in a charged cell gives a BRMIX warning, as it starts from neutral atoms. Every run is a single point at a structure that r²SCAN relaxed in our DFT code, in a cell that a learned potential had quenched. A defect's structure is a minimum from a search about one site. It needn't be the lowest there, nor its charge the stable one. The cell has one defect for about 100 O, and a uniform background cancels any charge. Its O are matched to the perfect film's by the least movement, which also names any vacant site, and a distance from the defect is from the nearest of that site and its H. r²SCAN and LAK are meta-GGAs, and HSE06 is a screened hybrid. A quadrupole coupling, as NMR sees it, is C_Q = eQV_zz/h, where V_zz is the largest principal value in size of the electric field gradient at the nucleus, with the atoms at rest and no spin. η is that tensor's asymmetry, from 0 to 1, and near 1 the sign of C_Q means little. Q is 2.85783 for ²H, −25.58 for ¹⁷O, 772 for ¹¹⁵In, 107 for ⁷¹Ga and 122 for ⁶⁷Zn, in mb (Pyykkö, Mol. Phys. 116, 1328, 2018), the last good to 8%. The cores are frozen, so their polarisation is left out. The atoms described are any H, any hydroxyl's O, the nearest metal to any H on metal and, where electrons are trapped, the nearby metal or pair of metals whose spheres gain most s electrons in r²SCAN. Beside an H, those must also match the metals that hold the electrons in our DFT code. If that leaves no O or no metal, the most changed one is added, which is that within 4 Å whose 1s level the defect moves most, up or down. In, Ga and Zn count as bonded to O within 2.65, 2.35 and 2.5 Å, and to H within 2.45, 2.2 and 2.25, and H to O within 1.3.", "film's_making": "The film is modelled by 8 cubic, periodic and stoichiometric cells of 171 atoms, with no surface and no hydrogen of their own. A learned potential cooled each from a melt, at 10 K/ps from 1,900 to 700 K, at no pressure. r²SCAN relaxed the cells to zero pressure, though a cube keeps a shear stress of about 1 GPa, and aged them: it put a vacancy (neutral, and +2) or a proton at each O, or a hydride beside each metal atom, relaxed, undid that and relaxed again, and kept any form that was over 0.04 eV lower with no O–O or metal–metal bond. A wider search can still find lower ones. A sputtered or ALD film isn't made so, and its structure may differ.", "known_errors": "Against PySCF's r²SCAN with all electrons in 11 small molecules, the gradients at In, Ga and Zn were on average 10 to 12% too small with the usual potentials, and 2 to 4% with semicore ones, which free the next s and p shells. With either they were about 4% too small at O, and 3% too large at H. In four cells of amorphous InGaZnO₄, semicore potentials raised In's by 10%, Ga's by 9% and Zn's by 4%. No value here is corrected for that. In five defects' cells with the usual potentials, a cutoff of 600 eV or four k-points moved an element's in r²SCAN by under 1% on average. No larger cell was tried, and no second code has repeated a film.", "lab_check": "Against seven measured couplings of Zn, Ga and O in crystalline oxides and hydroxides, r²SCAN's median miss was 20%, which misses our bar of 15%, LAK's 20% and HSE06's 18%. r²SCAN's were 20 to 26% too small at three Ga, 43% at the one Zn, and up to 17% too large at three O. With semicore potentials, which we tried afterwards, its median miss was 18%. We found none at In or H, or in a film.", "series": "Quadrupole couplings: single H atoms in oxygen vacancies in amorphous In–Ga–Zn oxide (In:Ga:Zn = 1:2:1)", "cell": {"name": "cell 8, site 91", "atoms_with_no_defect": "In18 Ga36 Zn18 O99", "side_Å": 12.93, "film's_density_g/cm³": 5.66}, "charge": "+1", "hydrogen_is": "H on metal", "metals_about_the_vacant_site_in_the_perfect_film": "InZn2", "atoms_within_4_Å_of_the_defect_or_described_below,_by_their_numbers_in_this_cell,_xyz_in_Å": "the vacant site: -0.47 -0.40 -0.19; H 170: 0.00 0.00 0.00; Zn 56: -0.93 0.95 0.99; In 6: 0.97 -1.60 -0.03; Zn 55: -1.76 -0.92 -1.48; O 111: -0.11 -1.91 -1.88; O 74: -2.79 0.57 -0.73; O 79: -0.48 2.65 0.16; O 133: -0.53 -0.10 2.70; O 102: -0.52 -2.80 1.21; O 126: 1.38 1.33 -2.12; Ga 51: 0.80 2.72 -1.13; O 136: 2.76 -0.81 -1.12; O 76: 1.94 -1.93 1.87; O 154: -2.54 1.36 2.03; O 93: -3.38 -1.09 1.83; O 152: -1.89 -0.45 -3.54; Ga 37: -3.90 0.50 0.90; O 89: 2.40 2.87 -0.11; O 96: -3.14 -2.41 -1.91; O 131: 2.29 1.56 2.62; In 15: 0.11 -2.17 3.17; In 3: 3.55 1.21 -0.92; Ga 53: -2.38 -0.26 3.21; O 90: 2.05 -3.44 -0.63", "about_this_form": ["The film doesn't go back once this defect is undone, so its changes include a lasting rearrangement."], "nuclei": [{"nucleus": "²H of atom 170", "is": "an H on metal", "neighbours_(and_how_many_O_each_metal_has)": "Zn at 1.66 Å (3 O), In at 1.87 Å (5 O); nearest O at 2.69 and 2.70 Å", "C_Q_MHz": {"r²SCAN": 0.074, "LAK": 0.077, "HSE06": 0.077}, "η": {"r²SCAN": 0.1, "LAK": 0.1, "HSE06": 0.09}}, {"nucleus": "¹⁷O of atom 74", "is": "the most changed O within 4 Å", "neighbours_(and_how_many_O_each_metal_has)": "Zn at 1.96 Å (4 O), Ga at 1.97 Å (5 O), Ga at 1.97 Å (5 O)", "from_the_defect_Å": 2.56, "in_the_perfect_film": "Ga at 1.89 Å (5 O), Ga at 1.89 Å (5 O), Zn at 1.98 Å (4 O)", "moved_from_there_Å": 0.37, "in_the_perfect_film_in_r²SCAN": {"C_Q_MHz": 4.07, "η": 0.33}, "C_Q_MHz": {"r²SCAN": 5.34, "LAK": 5.02, "HSE06": 5.47}, "η": {"r²SCAN": 0.42, "LAK": 0.46, "HSE06": 0.41}}, {"nucleus": "⁶⁷Zn of atom 56", "is": "the nearest metal to an H on metal", "neighbours": "O at 1.94, 1.96 and 2.05 Å; H at 1.66 Å; nearest metal Ga at 2.91 Å", "from_the_defect_Å": 1.66, "in_the_perfect_film": "O at 1.91, 1.96, 2.02 and 2.03 Å; nearest metal Ga at 2.89 Å", "moved_from_there_Å": 0.11, "in_the_perfect_film_in_r²SCAN": {"C_Q_MHz": 31.0, "η": 0.24}, "C_Q_MHz": {"r²SCAN": 34.2, "LAK": 35.1, "HSE06": 34.7}, "η": {"r²SCAN": 0.23, "LAK": 0.23, "HSE06": 0.23}}], "other_atoms_within_4_Å": {"columns": "the atom (and its neighbours), its distance from the defect in Å, C_Q in MHz in the perfect film in r²SCAN, the same here in r²SCAN, LAK and HSE06, and η here in r²SCAN", "rows": ["In 6 (5 O and 1 H, was 5 O) 1.87 -304 139 139 145 0.90", "Zn 55 (4 O) 1.90 -22.9 -26.3 -26.7 -27.6 0.54", "O 111 (In2GaZn, was In2Ga2) 2.30 2.74 4.24 3.96 4.42 0.22", "O 79 (Ga2Zn) 2.70 5.75 5.63 5.20 5.80 0.45", "O 133 (In2GaZn) 2.75 -2.07 -1.70 -1.68 -1.76 0.60", "O 102 (In2Ga, was InGaZn) 2.78 4.28 4.54 4.20 4.72 0.39", "O 126 (InGa2, was Ga2) 2.86 4.79 4.73 4.45 4.90 0.41", "Ga 51 (4 O) 3.05 -20.6 -20.1 -20.2 -21.0 0.98", "O 136 (In3Ga) 3.09 1.55 2.41 2.33 2.50 0.64", "O 76 (In3Zn) 3.31 -1.92 2.05 1.86 2.16 0.72", "O 154 (InGa2Zn) 3.51 -2.48 -2.08 -1.94 -2.21 0.68", "O 93 (Ga3) 3.61 4.52 4.11 3.80 4.29 0.46", "O 152 (InGa2Zn) 3.64 1.96 -2.63 -2.53 -2.74 0.92", "Ga 37 (5 O) 3.71 11.7 16.3 16.4 16.7 0.84", "O 89 (InGa2Zn) 3.74 -1.18 0.75 0.70 0.79 0.87", "O 96 (InGaZn2) 3.76 -1.11 -1.11 -1.18 -1.17 0.95", "O 131 (InGaZn) 3.82 5.23 5.06 4.62 5.31 0.62", "In 15 (6 O) 3.84 -88 -85 -85 -91 0.74", "In 3 (6 O, was 5 O) 3.86 289 188 184 197 0.34", "Ga 53 (5 O) 3.90 9.2 -11.4 -11.6 -11.9 0.74", "O 90 (In3Ga) 3.98 2.10 2.51 2.38 2.59 0.80"]}, "run_times": ["r²SCAN ground state, with core levels and field gradients, in VASP, 2 runs (171 atoms): 720 to 806 s each on 16 vCPUs (AMD EPYC, Intel Xeon).", "LAK ground state, with core levels and field gradients, in VASP (171 atoms): 1,018 s on 16 vCPUs (AMD EPYC).", "HSE06 ground state, with core levels and field gradients, in VASP (171 atoms): 3,853 s on 16 vCPUs (AMD EPYC)."]}